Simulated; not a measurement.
{"formula": "RbTl2MoCl8", "space_group": "P2/m", "property": "Bader charges", "method": {"name": "r²SCAN+U+rVV10 (U = 2.7 eV on Mo), with Bader's analysis of the density", "program": "our DFT code", "known_error": "In our tests on over 100 crystals, our DFT code's and VASP's mean charges of an element differed by 0.01 e in the median, and by about 0.3 e at most, in perchlorates, where our DFT code's match a calculation with all the electrons."}, "notes": ["A Bader charge is not an oxidation state: in a salt it's usually smaller, and in an alloy it also counts how the atoms share the space.", "Our own script averages the atoms' charges, and gives any maximum of the density on a bond between two like atoms of a non-metal or metalloid to those atoms.", "The values leave out spin–orbit coupling.", "The remaining notes are on the crystal's structure and ground state.", "r²SCAN+U+rVV10 can choose the wrong magnetic order, or give one to a crystal that really has none."], "caution": "The crystal's structure or ground state is in some doubt; see the notes after the results.", "structure": {"cell": {"a": 5.891, "b": 8.941, "c": 6.958, "beta": 113.23}, "sites": [["Rb", "1a", 0, 0, 0], ["Tl", "2k", 0, 0.2491, 0.5], ["Mo", "1b", 0, 0.5, 0], ["Cl", "2m", 0.2972, 0, 0.6894], ["Cl", "2n", 0.2405, 0.5, 0.7866], ["Cl", "4o", 0.2585, 0.3065, 0.2325]], "relaxed_in": "r²SCAN+U+rVV10 (U = 2.7 eV on Mo)", "starting_structure": "a calculated one from the Alexandria database"}, "values": {"mean_charges_e": {"Rb": 0.87, "Tl": 0.98, "Mo": 1.81, "Cl": -0.58}, "mean_basin_volumes_Å3": {"Rb": 27.5, "Tl": 25.1, "Mo": 13.4, "Cl": 30.3}}, "ground_state": {"method": "r²SCAN+U+rVV10", "program": "our DFT code", "energy_above_hull_meV_per_atom": 97, "magnetic_order": "antiferromagnetic"}, "notes_on_the_results": {"notes": ["The remaining notes are on the crystal's structure and ground state.", "The gap in r²SCAN+U+rVV10 may be too narrow, but a U on Mo or W can also open a gap in a crystal that is really a metal."]}, "run_times": {"this_property": ["Our DFT code, r²SCAN+U+rVV10 single point with Bader charges (24 atoms, 72 k-points, spin-polarised): 69 s on 16 vCPUs (Intel Xeon)."]}}